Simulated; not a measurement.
{"formula": "YNi4As", "space_group": "Cmmm", "property": "band gap", "method": {"name": "HSE06, without phonons or spin–orbit coupling", "program": "dft", "known_error": "In our tests HSE06 closed several narrow gaps, of up to 0.3 eV, and an optical one of 0.75 eV. A zero can also be false where the real crystal has a lower symmetry."}, "values": {"band_gap_eV": 0.0}, "structure": {"cell": {"a": 5.01, "b": 8.264, "c": 3.97}, "sites": [["Y", "2a", 0, 0, 0], ["Ni", "4f", 0.25, 0.25, 0.5], ["Ni", "4i", 0, 0.3353, 0], ["As", "2c", 0.5, 0, 0.5]], "relaxed_in": "r²SCAN", "starting_structure": "a calculated one, made by putting other elements into a structure from the Materials Project or the Crystallography Open Database and relaxing it with the learned potential PET-OMat"}, "ground_state": {"method": "r²SCAN", "program": "dft", "energy_above_hull_meV_per_atom": 110, "band_gap_eV": 0.0, "magnetic_order": "none"}, "run_times": {"this_property": ["HSE06 single point with band energies (6 atoms, 216 k-points, bands at 9 k-points): 15 s on 16 vCPUs (AMD EPYC)."]}}